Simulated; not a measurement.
{"series": "Capture at the (+1/0) level of Zn_Ga in wurtzite GaN, alone and with a neighbouring defect", "what_changes": "the neighbour", "about": "These values are gathered from the members' own records, and the series may have further members that aren't given here. A pair of members is compared in the methods that have both. The methods disagree on it if two put it in opposite orders, each by more than any stated margin, and it's otherwise too close to tell if one is within that margin. Signs are counted likewise. A percentage is null where the mean size is within the margin. Agreement between methods doesn't show that they're right.", "quantities": [{"quantity": "the level above the valence band, in eV", "methods_and_checks": ["DFT, in supercells of 120 to 224 sites, with the screened hybrid HSE06, r²SCAN with 1/ε∞ of exact exchange (DD-r²SCAN), the middle-range hybrid HISS and plain r²SCAN. Each has its own band edges and its own curves, along the line between the two charges' minima. A small v is a vacancy. HSE06's levels passed their lab check, missing 55 measured ones, mostly in Si, Ge and GaN, by 0.13 eV on average (10% of the gap), while HISS's and r²SCAN's failed it. HSE06's differences within a host missed by 0.14 eV, nearly their own mean size, its only three in oxides were about 0.4 eV too shallow, and no gate oxide or silicon nitride was checked."], "members": [{"member": "Zn_Ga–v_Ga", "note": "Its own record has further notes.", "HSE06": 1.1, "DD-r²SCAN": 1.4, "HISS": 1.56, "r²SCAN": 0.63}, {"member": "Zn_Ga–v_N", "note": "+1 is never the stable charge.", "HSE06": 0.86, "DD-r²SCAN": 1.13, "HISS": 1.33, "r²SCAN": 0.32}, {"member": "Li_Ga–Zn_Ga", "HSE06": 0.59, "DD-r²SCAN": 0.83, "HISS": 0.94, "r²SCAN": 0.07}, {"member": "Be_Ga–Zn_Ga", "note": "0 is never the stable charge.", "HSE06": 0.61, "DD-r²SCAN": 0.83, "HISS": 1.0, "r²SCAN": 0.06}, {"member": "Mn_Ga–Zn_Ga", "HSE06": 0.88, "DD-r²SCAN": 1.02, "HISS": 0.86, "r²SCAN": 0.81}, {"member": "As_N–Zn_Ga", "note": "Its own record has further notes.", "HSE06": 0.43, "DD-r²SCAN": 0.54, "HISS": 0.54, "r²SCAN": 0.13}], "agreement": {"margin": 0.03, "all methods": {"on_each_member's_sign": {"agree": 6, "disagree": 0}, "on_each_pair's_order": {"agree": 8, "disagree": 6, "too_close_to_tell": 1}}, "DD-r²SCAN against HSE06": {"on_each_member's_sign": {"agree": 6, "disagree": 0}, "on_each_pair's_order": {"agree": 13, "disagree": 0, "too_close_to_tell": 2}, "mean_difference": 0.213, "mean_absolute_difference_as_percent_of_the_mean_size": 28.6, "mean_absolute_difference_in_changes_between_members_as_percent_of_their_mean_size": 30.4}, "HISS against HSE06": {"on_each_member's_sign": {"agree": 6, "disagree": 0}, "on_each_pair's_order": {"agree": 11, "disagree": 2, "too_close_to_tell": 2}, "mean_difference": 0.293, "mean_absolute_difference_as_percent_of_the_mean_size": 40.3, "mean_absolute_difference_in_changes_between_members_as_percent_of_their_mean_size": 79.2}, "r²SCAN against HSE06": {"on_each_member's_sign": {"agree": 6, "disagree": 0}, "on_each_pair's_order": {"agree": 10, "disagree": 3, "too_close_to_tell": 2}, "mean_difference": -0.408, "mean_absolute_difference_as_percent_of_the_mean_size": 54.8, "mean_absolute_difference_in_changes_between_members_as_percent_of_their_mean_size": 70.9}}}, {"quantity": "the mean of the two charges' relaxation energies, in eV", "methods_and_checks": ["DFT, in supercells of 120 to 224 sites, with the screened hybrid HSE06, r²SCAN with 1/ε∞ of exact exchange (DD-r²SCAN), the middle-range hybrid HISS and plain r²SCAN. Each has its own band edges and its own curves, along the line between the two charges' minima. A small v is a vacancy. These missed their lab check: 20 in HSE06, mostly in GaN, were too large by 0.17 eV on average (53% of their mean), as an offset and not a factor, though changes within a host were good to 28%."], "members": [{"member": "Zn_Ga–v_Ga", "note": "Its own record has further notes.", "HSE06": 0.61, "DD-r²SCAN": 0.66, "HISS": 0.74, "r²SCAN": 0.44}, {"member": "Zn_Ga–v_N", "note": "+1 is never the stable charge. r²SCAN's rests on an extended curve.", "HSE06": 0.9, "DD-r²SCAN": 0.93, "r²SCAN": 0.8}, {"member": "Li_Ga–Zn_Ga", "note": "HSE06's and r²SCAN's rest on an extended curve.", "DD-r²SCAN": 0.96, "HISS": 1.1, "r²SCAN": 0.77}, {"member": "Be_Ga–Zn_Ga", "note": "0 is never the stable charge. HSE06's, DD-r²SCAN's and r²SCAN's rest on an extended curve.", "HSE06": 1.08, "DD-r²SCAN": 1.14, "HISS": 1.23, "r²SCAN": 0.94}, {"member": "Mn_Ga–Zn_Ga", "HISS": 0.72, "r²SCAN": 0.61}, {"member": "As_N–Zn_Ga", "note": "Its own record has further notes.", "HSE06": 0.33, "DD-r²SCAN": 0.32, "HISS": 0.38, "r²SCAN": 0.25}]}, {"quantity": "the classical barrier to capturing an electron, in eV, where the level is in the gap and the curves give one under 2.5", "methods_and_checks": ["DFT, in supercells of 120 to 224 sites, with the screened hybrid HSE06, r²SCAN with 1/ε∞ of exact exchange (DD-r²SCAN), the middle-range hybrid HISS and plain r²SCAN. Each has its own band edges and its own curves, along the line between the two charges' minima. A small v is a vacancy. These missed their lab check: half of 16 in HSE06 were 0.12 to 2.3 eV where the measured activation energy is under 0.09, so a high one doesn't show that the real capture is slow."], "members": [{"member": "Zn_Ga–v_Ga", "note": "Its own record has further notes."}, {"member": "Zn_Ga–v_N", "note": "+1 is never the stable charge."}, {"member": "Li_Ga–Zn_Ga"}, {"member": "Be_Ga–Zn_Ga", "note": "0 is never the stable charge."}, {"member": "Mn_Ga–Zn_Ga", "note": "HSE06's, DD-r²SCAN's, HISS's and r²SCAN's rest on an extended curve."}, {"member": "As_N–Zn_Ga", "note": "Its own record has further notes. HSE06's is over 2.5."}]}, {"quantity": "the classical barrier to capturing a hole, in eV, where the level is in the gap and the curves give one under 2.5", "methods_and_checks": ["DFT, in supercells of 120 to 224 sites, with the screened hybrid HSE06, r²SCAN with 1/ε∞ of exact exchange (DD-r²SCAN), the middle-range hybrid HISS and plain r²SCAN. Each has its own band edges and its own curves, along the line between the two charges' minima. A small v is a vacancy. These missed their lab check: half of 16 in HSE06 were 0.12 to 2.3 eV where the measured activation energy is under 0.09, so a high one doesn't show that the real capture is slow."], "members": [{"member": "Zn_Ga–v_Ga", "note": "Its own record has further notes. HSE06's is 0.1 to 0.3, by where the extension begins. HISS's and r²SCAN's rest on an extended curve.", "r²SCAN": 0.06}, {"member": "Zn_Ga–v_N", "note": "+1 is never the stable charge. DD-r²SCAN's rests on an extended curve.", "HSE06": 0.0, "DD-r²SCAN": 0.02, "HISS": 0.04, "r²SCAN": 0.07}, {"member": "Li_Ga–Zn_Ga", "note": "HSE06's, DD-r²SCAN's and r²SCAN's rest on an extended curve.", "HSE06": 0.03, "DD-r²SCAN": 0.0, "HISS": 0.0}, {"member": "Be_Ga–Zn_Ga", "note": "0 is never the stable charge. HSE06's, DD-r²SCAN's and r²SCAN's rest on an extended curve.", "HSE06": 0.05, "DD-r²SCAN": 0.02, "HISS": 0.01}, {"member": "Mn_Ga–Zn_Ga", "HSE06": 0.03, "DD-r²SCAN": 0.09, "HISS": 0.03, "r²SCAN": 0.03}, {"member": "As_N–Zn_Ga", "note": "Its own record has further notes.", "HSE06": 0.01, "DD-r²SCAN": 0.05, "HISS": 0.02, "r²SCAN": 0.01}]}]}